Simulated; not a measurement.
{"formula": "LaNi12B6", "space_group": "Cmc2_1", "property": "optical response and colour of a metal", "method": {"name": "r²SCAN", "program": "dft", "known_error": "In our tests on 21 metals, its reflectance near 633 nm missed the measured one by 4 percentage points in the median, but by 19 to 28 in copper, TiN and AuAl₂, and in an earlier test by 38 in VN."}, "notes": ["The spectrum is that of independent particles, without local fields or spin–orbit coupling. The free electrons' damping isn't calculated, but taken as 0.1 eV. The transitions between bands are smeared by 0.1 eV, and their lifetimes, which would smooth peaks and dips, are left out.", "A reflectance is a flat surface's at normal incidence, and the colour is that of its mirror reflection in daylight. They and ε are means over polarisations. The film is free-standing and has that mean ε, and the sunlight is AM1.5G. The sphere is far smaller than the wavelength, and a value for a range is a mean over photon energy.", "r²SCAN misplaces the f levels of La, so the transitions from or to them are unreliable.", "The lowest plasmon is taken as the first energy at which ε₁ rises through zero with an ε₂ under 2, or under 5 if that zero is sharp. The strongest peak of energy loss can lie far higher. Over 8 eV ε₁ often grazes zero, so the plasmon can be many eV wide, and another zero could have counted. Its energy hasn't been tested against measurement."], "structure": {"cell": {"a": 9.541, "b": 7.353, "c": 11.003}, "sites": [["La", "4a", 0, 0.1675, -0.0008], ["Ni", "4a", 0, 0.2251, 0.3989], ["Ni", "4a", 0, 0.4289, 0.5843], ["Ni", "8b", 0.1338, 0.0131, 0.2427], ["Ni", "8b", 0.1334, 0.3286, 0.7634], ["Ni", "8b", 0.1329, 0.3421, 0.2251], ["Ni", "8b", 0.1815, 0.1889, 0.5621], ["Ni", "8b", 0.1896, 0.4658, 0.4321], ["B", "4a", 0, 0.1642, 0.6682], ["B", "4a", 0, 0.4862, 0.3364], ["B", "8b", 0.2053, 0.1906, 0.3777], ["B", "8b", 0.2127, 0.4646, 0.6127]], "relaxed_in": "r²SCAN", "starting_structure": "a measured one from the Crystallography Open Database"}, "values": {"unscreened_plasma_energy_of_free_electrons_eV": 2.33, "least_unscreened_plasma_energy_over_polarisations_eV": 1.51, "polarisation_of_plasmon_and_onset": "along a", "lowest_plasmon_eV": 18.07, "interband_onset_eV": null, "reflectance_percent": {"450 nm": 48, "550 nm": 53, "633 nm": 57, "650 nm": 57}, "permittivity_at_633_nm": {"ε1": -3.9, "ε2": 19}, "interband_ε2": {"0.5 eV": 84, "0.75 eV": 56, "1 eV": 42, "1.25 eV": 32, "1.5 eV": 25, "2 eV": 18, "3 eV": 10, "5 eV": 8.5}, "plasmonic_quality_−ε1/ε2_at_633_nm": 0.2, "colour_CIELAB": {"L*": 78, "a*": 1, "b*": 5, "C*": 6}, "sunlight_absorbed_by_an_opaque_piece_percent": 41, "daylight_through_a_10_nm_film_percent": 27, "width_of_hyperbolic_range_eV": 0.0, "absorption_of_a_small_sphere_in_water_um2_per_um3": {"400 to 700 nm": 19, "700 to 1350 nm": 5.1}, "mean_interband_ε2_from_800_to_2500_nm": 45}, "ground_state": {"method": "r²SCAN", "program": "dft", "energy_above_hull_meV_per_atom": 0, "magnetic_order": "none"}, "notes_on_the_results": {"notes": ["The free electrons' plasma energy is 2.33 eV (3.0 along a, 2.2 along b and 1.5 along c). The plasmon is given for light polarised along a, where the crystal conducts best. That polarisation's ε₁ first rises through zero at 3.37 eV, but with an ε₂ of 9.1 that is too damped to count as a plasmon. The lowest zero that is sharp, or has little loss, is the plasmon at 18.07 eV.", "For light polarised along a, the ε₂ of the transitions between bands is already over 1 at 0.3 eV, the lowest energy that is looked at, so no onset is given. A clear window, in which it stays under 1 just above the plasmon, is looked for only where the plasmon lies under 5 eV.", "At 633 nm, depending on the polarisation, it reflects 56% along a, 59% along b and 56% along c, a contrast of 3 points.", "The absorption of a small sphere of it in water has no strong, clear peak between 0.5 and 5 eV, but rises to 49 μm² per μm³ by 5 eV. The sphere's plasmon needs ε₁ near −3.5 and a small ε₂.", "From 0.3 eV, the lowest energy that is looked at, to 0.75 eV, ε₁ is negative for one polarisation and positive for another, and that is the widest of several such stretches. But to count as hyperbolic it has to be larger in size than ε₂ in both, and no such range is 0.05 eV wide. Within that stretch it comes nearest at 0.30 eV, where ε is −86 + 189i along a, −15 + 164i along b and 34 + 148i along c."]}, "run_times": {"this_property": ["r²SCAN single point with independent-particle optics (38 atoms, 144 k-points, 522 bands, k·p interpolation between the k-points): 4.6 min on 16 vCPUs (AMD EPYC)."]}}